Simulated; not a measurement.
{"formula": "V12GaSi3", "space_group": "Pmmm", "property": "relaxed structure and formation energy", "method": {"name": "r²SCAN", "program": "dft", "known_error": "On magnetic metals in our tests, it missed measured formation enthalpies by 0.08 eV per atom and volumes by 2% on average. Its competing phases and elements may have used any of our builds. Put on one zero, their energies agreed within 0.13 meV per atom in nine of ten, but about one magnetic run in fifty ended in another state."}, "notes": ["A learned potential took the relaxation's first steps, and DFT finished it. No distortion of lower symmetry was looked for, except any that an order of spins or orbitals brings, so the crystal may be unstable against one.", "The hull is built from a list of measured and predicted phases of these elements, in the same method. Most of those were relaxed by a learned potential and then loosely by DFT, which in a few left the potential's cell as it was.", "In our tests the cohesive energies of 22 transition metals missed by 0.4 eV per atom on average, and a compound carries its elements' errors in proportion.", "The states at the Fermi level are averaged over about 0.1 eV.", "A label such as V1 counts that element's sites, in the structure's order.", "The formation energy is relative to bcc V, α-Ga and diamond Si.", "Our list of phases has no other structure of this formula, so none was compared."], "caution": "Some of these results are doubtful; see the notes after them.", "values": {"formation_energy_eV_per_atom": -0.437, "energy_above_hull_meV_per_atom": 14, "cohesive_energy_eV_per_atom": 4.99, "band_gap_eV": 0.0, "states_at_fermi_level_per_eV_per_atom": 1.11, "unenhanced_sommerfeld_coefficient_mJ_per_K2_per_mol_of_atoms": 2.61, "density_g_per_cm3": 6.13, "volume_Å3_per_atom": 12.95, "magnetic_order": "ferromagnetic", "kind_of_order_is_decided_in_this_method": true, "net_moment_μB_per_formula_unit": 3.83, "dimensions_of_bonding": 3, "is_polar": false, "nearest_neighbours_Å": {"V–V": 2.28, "V–Si": 2.6, "V–Ga": 2.63}, "neighbours": {"V1 and V3": "10 V (2 at 2.28 to 2.41 and 8 at 2.87 to 2.92 Å), 2 Si at 2.62 Å and 2 Ga at 2.63 to 2.64 Å", "V2 and V4": "10 V (2 at 2.31 to 2.38 and 8 at 2.83 to 2.89 Å) and 4 Si at 2.62 to 2.63 Å", "V5": "10 V (2 at 2.32 to 2.39 and 8 at 2.83 to 2.92 Å), 3 Si (1 at 2.60 and 2 at 2.62 Å) and 1 Ga at 2.67 Å", "Ga": "12 V (4 at 2.63, 4 at 2.64 and 4 at 2.67 Å) [icosahedron]", "Si1 and Si2": "12 V at 2.60 to 2.63 Å [icosahedron]"}, "lowest_mixture_of_other_formulas": [{"formula": "V3Si", "space_group": "Pm-3n", "share_of_atoms": 0.75, "formation_energy_eV_per_atom": -0.509, "structure_is_from": "the Materials Project"}, {"formula": "V3Ga", "space_group": "Fm-3m", "share_of_atoms": 0.25, "formation_energy_eV_per_atom": -0.278, "structure_is_from": "our own calculations"}], "energy_above_that_mixture_meV_per_atom": 14}, "structure": {"cell": {"a": 4.693, "b": 4.702, "c": 9.391}, "sites": [["V", "2i", 0.2428, 0, 0], ["V", "2j", 0.2508, 0, 0.5], ["V", "2r", 0, 0.5, 0.1276], ["V", "2r", 0, 0.5, 0.3734], ["V", "4v", 0.5, 0.2462, 0.2546], ["Ga", "1f", 0.5, 0.5, 0], ["Si", "1h", 0.5, 0.5, 0.5], ["Si", "2q", 0, 0, 0.2508]], "relaxed_in": "r²SCAN", "before_relaxation": {"source": "a calculated one from the Alexandria database", "space_group": "Pmmm", "cell": {"a": 4.714, "b": 4.735, "c": 9.426}, "sites": [["V", "2i", 0.243, 0, 0], ["V", "2j", 0.2522, 0, 0.5], ["V", "2r", 0, 0.5, 0.1281], ["V", "2r", 0, 0.5, 0.3729], ["V", "4v", 0.5, 0.2459, 0.2553], ["Ga", "1f", 0.5, 0.5, 0], ["Si", "1h", 0.5, 0.5, 0.5], ["Si", "2q", 0, 0, 0.2505]]}}, "notes_on_the_results": {"notes": ["The relaxed crystal is itself among the listed phases, one from Alexandria.", "DFT often gives a metal weak moments that the real one lacks, so this one's may not be real."]}, "run_times": {"relaxation_and_ground_state": ["The learned potential PET-OMat, first guess at the structure, which DFT may not use (16 atoms): 10 s on 4 vCPUs (AMD EPYC).", "r²SCAN single point, 2 runs (16 atoms): 17 s (180 k-points, light settings) and 21 s (48 k-points, spin-polarised) on 4 vCPUs (AMD EPYC).", "r²SCAN single point, 11 runs (16 atoms): from 10 s (180 k-points, spin-polarised, light settings) to 26 s (448 k-points, spin-polarised) on 16 vCPUs (AMD EPYC), summing to 2.5 min.", "r²SCAN relaxation, 2 runs (16 atoms): 26 s (448 k-points, 6 steps) and 27 s (180 k-points, spin-polarised, 5 steps) on 16 vCPUs (AMD EPYC).", "r²SCAN single point with band energies (16 atoms, 448 k-points, bands at 203 k-points, spin-polarised): 38 s on 16 vCPUs (AMD EPYC).", "Together these used 67 vCPU-minutes."]}}